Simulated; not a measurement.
{"step": "Al(CH3)3* + WO2Cl2* → Al(CH3)3Cl* + WO2Cl*", "face": "W(110)", "about": "Part of a network of reactions for the thermal atomic layer deposition of W on itself. The slab was cut from the crystal at rev-vdW-DF2's lattice (a = 3.172 Å), and is 6.7 Å thick, with its lowest 50% of atoms held. In rev-vdW-DF2's tests of this slab with Cl, CO and an adatom, a finer k-mesh than the energies' moved an energy of adsorption by up to 0.04 eV (2.1%), a wider cell (where the site was the same) by 0.010 eV (0.5%), and more held layers by 0.02 eV (0.8%), where the percentages are of those energies' mean size.", "method": "Plane-wave PAW DFT in our DFT code. rev-vdW-DF2 made the structures and vibrations, from starts that learned potentials proposed, and r²SCAN+rVV10, optB88-vdW and RPBE are single points on those structures. optB88-vdW is close kin to rev-vdW-DF2, so their agreement shows little, and RPBE has no dispersion, so it binds large fragments too weakly. A star marks what is adsorbed. Each fragment is alone in its cell on a clean face, where a film that grows is crowded and rough. Energies are electronic, with no zero-point energy unless they say so. The slab is W64, with its lowest 32 atoms held, in a cell of 1.14 nm² by 25 Å, with a dipole correction. Its k-mesh is 3×3 for structures and 3×3 for energies, which are extrapolated from a Gaussian smearing of 0.2 eV. Each energy had a search for lower electronic states. rev-vdW-DF2's also tested for a magnet, and the other methods have spin only where it found one. Wavenumbers are with the slab held still, so by the reduced mass the stretch of a bond to one of its atoms is too low, by up to about half where that atom is much the lighter. Reactants and products are each at their lowest found, and apart, from runs that aren't among those timed here. For a metal complex that any cycle doses, a whole silane, H2, O2, O3 and N2O, that is only among the forms in which it lands from the gas. Atoms count as bonded within 1.22 times the sum of their covalent radii plus 0.1 Å, and hollows of different stacking aren't told apart.", "search": "The learned potential PET-MAD began 36 scans and 80 guesses with the bonds half made, and refined the lowest. Another learned potential climbed from 32 copies of the lowest tops. DFT tried 2 of the lowest paths, and a lower one may exist. Moves between sites and conformers are taken to be faster than the step. One calculator jumped between all these structures, which is the likely cause of any warning on its trajectory's energy.", "known_errors": ["Against 15 barriers of small molecules on Ru, Rh, Ir and NiAl, derived from measurements (three are those of functionals that match molecular beams, one of them RPBE), the mean absolute error was 0.41 eV (46% of the mean size) in rev-vdW-DF2, 0.50 (55%) in r²SCAN+rVV10, 0.35 (39%) in optB88-vdW and 0.16 (18%) in RPBE. On average rev-vdW-DF2 put the 7 from the gas 0.56 eV (77%) too low, the 5 splittings on the surface 0.29 eV (31%) too low and the 3 recombinations 0.28 eV (22%) too high. In rev-vdW-DF2, 29 differences between them of over 0.2 eV (0.87 on average) were 58% off, and 86% had the right sign. So rev-vdW-DF2 missed our pass mark (0.2 eV and 25%, with differences under 50% off and 85% right in sign). RPBE met it. Trends between faces are barely tested. No measured case had a halogen, a precursor or a large ligand, or was on Mo or a silicide.", "In all 26 whole reactions that were checked against tabulated enthalpies (of metal halides, carbonyls and RuO₄), all four methods put the way from the gaseous precursor to the film too far uphill, by a mean 1.6 to 1.9 eV a molecule (47% to 57% of the mean size). Their spread doesn't show this error, and how it's shared among the steps is unknown.", "A random 162 steps were searched again on PET-MAD alone, about three times as hard and from another seed. In rev-vdW-DF2 its top was over 0.1 eV lower (about 14% of a typical barrier) in 24, and that much higher in 11. Only 10 of the lower ones were converged saddles that lead to the products, and those were at most 0.5 eV lower.", "As a test of the program alone, VASP made r²SCAN+rVV10 single points on the same structures for 1099 steps of smaller fragments without spin. Its barriers differed from our DFT code's by a mean 0.004 eV (0.6% of their mean size), and by at most 0.03."], "outcome": "On the lowest proposed path DFT couldn't converge this step's saddle, so the barrier is only an estimate, which may be too high or too low. The top is no stationary point: DFT relaxed it with its reacting coordinates held where PET-MAD's path was highest, and with springs on any other bond within the adsorbate that was about to part. ", "reaction_energy_eV": {"rev-vdW-DF2": -0.74, "r²SCAN+rVV10": -0.77, "optB88-vdW": -0.67, "RPBE": -0.87, "range": "0.20 eV, 26% of their mean size (0.10 eV without RPBE)", "signs": "agree"}, "in_rev-vdW-DF2": {"apart": {"Al(CH3)3*": "Al to 3 W; C to 1 W (×3)", "WO2Cl2*": "W to 3 W; Cl to 1 W; Cl to 2 W; O to 1 W (×2)", "Al(CH3)3Cl*": "Al to 3 W; C to 2 W; H to 1 W; C to 1 W; Cl to 3 W", "WO2Cl*": "W to 4 W; O to 1 W; O to 3 W"}, "at_the_top": {"bonds_to_the_slab_Å": {"Al1–W(s)": [2.57, 3.09], "C2–W(s)": [2.29, 2.39, 2.61], "H3–W(s)": [1.95], "H4–W(s)": [2.08], "C10–W(s)": [2.25], "W14–W(s)": [2.63, 2.65, 3.0, 3.01], "Cl16–W(s)": [2.67], "O17–W(s)": [2.07, 2.2, 2.37], "O18–W(s)": [2.08]}, "own_bonds_Å": {"Al1–C2": 2.43, "C2–H3": 1.19, "C2–H4": 1.17, "Al1–C6": 1.97, "Al1–C10": 2.42, "Al1–Cl15": 2.54, "W14–Cl16": 2.35, "W14–O17": 2.02, "W14–O18": 1.83}, "bader_charge_e": -1.93, "bader_charges_e": {"Al1": 2.01, "C2": -0.6, "C6": -0.69, "C10": -0.56, "W14": 1.33, "Cl15": -0.74, "Cl16": -0.55, "O17": -1.16, "O18": -0.98}, "work_function_eV": {"clean": 5.02, "with_it": 4.91}, "d_band_centre_of_the_bonded_atoms_when_clean_eV": 0.0, "largest_move_of_a_slab_atom_Å": 0.21}}, "notes": ["Past the top further bonds part, to give Al(CH3)Cl* + WO2Cl* + 2 CH3*, so the path doesn't end at the equation's products, and any backward rate follows only from detailed balance."], "doubts": ["Some of these results are doubtful; see the notes after them."], "notes_on_the_results": {"doubts": ["WO2Cl2* has a pose 0.30 eV lower in rev-vdW-DF2 that counts as broken, though its W–Cl distance is only 3.27 Å, so its energy depends on where a bond is taken to end.", "Al(CH3)3Cl* is 1.35 eV higher in rev-vdW-DF2 in the lowest pose found with no bond past the usual limit."]}, "run_times": ["a search for a fragment's poses with the learned potential PET-MAD (77 atoms): 457 s on 16 vCPUs (AMD EPYC).", "a search for a step's saddles with the learned potential PET-MAD (82 atoms): 2,352 s on 16 vCPUs (AMD EPYC).", "rev-vdW-DF2 search for a saddle and its ends in our DFT code, with the learned potential PET-MAD choosing the steps (82 atoms): 14,613 s on 16 vCPUs (AMD EPYC).", "rev-vdW-DF2 relaxation of a slab in our DFT code (64 atoms): 78 s on 16 vCPUs (Intel Xeon).", "rev-vdW-DF2 single point on a slab in our DFT code, with a search for lower electronic states, 3 runs (64 to 82 atoms): 122 to 343 s each on 16 vCPUs (AMD EPYC, Intel Xeon).", "r²SCAN+rVV10 single point on a slab in our DFT code, with a search for lower electronic states, 2 runs (64 to 82 atoms): 151 to 267 s each on 16 vCPUs (AMD EPYC).", "optB88-vdW single point on a slab in our DFT code, with a search for lower electronic states, 2 runs (64 to 82 atoms): 45 to 209 s each on 16 vCPUs (AMD EPYC, Intel Xeon).", "RPBE single point on a slab in our DFT code, with a search for lower electronic states, 2 runs (64 to 82 atoms): 29 to 80 s each on 16 vCPUs (AMD EPYC).", "searches for saddles and their ends with a learned potential, and not DFT (82 atoms): 48 s on one shared H100.", "rev-vdW-DF2 force constants of an adsorbate by finite differences in our DFT code, 3 runs (82 atoms): 935 to 3,246 s each on 16 vCPUs (AMD EPYC, Intel Xeon)."]}